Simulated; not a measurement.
{"formula": "Zr2AgZn", "space_group": "P4mm", "property": "orbital make-up of the electronic states", "method": {"name": "r²SCAN, with Löwdin's projections of the states", "program": "our DFT code", "known_error": "In our tests on 61 crystals, our DFT code and VASP agreed within 0.05 eV on a centre and 1 point on a share nine times in ten, but another choice of orbitals often changes a share by 10 to 60% of itself, and typically moves a centre by 0.1 eV, or by 0.3 for an early metal's d and 0.7 for a metal's p."}, "notes": ["Our DFT code projects the states on free atoms' orbitals, made orthogonal by Löwdin's method, and our own script averages over energy, so counts and shares are approximate.", "A shell's centre is the mean energy of the middle 80% of its filled states, over all its element's atoms, and its marks are the means around their 10% and 90% points. Its count includes its share of the bonds, so a formally empty shell has one too.", "In our tests against measurement (in arXiv:1505.05245 and arXiv:2007.11150), r²SCAN put the d states of Zn and Cd 1.6 to 3.2 eV too high.", "Energies are from the Fermi level, and states are counted down to −12 eV, or −17 for Zr 4d and Zn 3d. A shell may have gaps between its marks, so its centre is a mean and needn't be a level. Weight in a distant band can pull a mark far out, and the centre too.", "Densities of states are of both spins, and are converged to about 5%, except beside narrow peaks and in dips. Those at the Fermi level are averaged over about 0.1 eV, so beside a steep edge they take in its tail.", "The rest of the states lies in shells that aren't named, such as most elements' outer s, or in no orbital, as between the atoms. Most metals' empty p shells aren't projected on, so their neighbours' counts and shares take in part of that weight."], "values": {"filled_shells": {"Zr 4d": {"electrons_per_atom": 3.2, "centre_eV": -1.51, "lower_mark_eV": -3.7, "upper_mark_eV": -0.5}, "Ag 4d": {"electrons_per_atom": 9.8, "centre_eV": -5.2, "lower_mark_eV": -6.2, "upper_mark_eV": -4.3}, "Zn 3d": {"electrons_per_atom": 10.0, "centre_eV": -7.5, "lower_mark_eV": -7.7, "upper_mark_eV": -7.0}}, "states_at_the_fermi_level_per_eV_per_atom": 0.49, "mean_states_per_eV_per_atom_in_ranges_from_the_fermi_level": {"−1.5 to 0 eV": 0.76, "−0.3 to 0 eV": 0.48, "0 to 0.3 eV": 0.68, "0 to 1.5 eV": 0.68}, "shares_at_the_fermi_level_percent": {"Zr 4d": 64, "Ag 4d": 2, "the rest": 34}, "states_at_the_fermi_level_per_eV_per_atom_of_its_element": {"Zr 4d": 0.62, "Ag 4d": 0.036, "Zn 3d": 0.008}}, "structure": {"cell": {"a": 3.165, "c": 7.768}, "sites": [["Zr", "1a", 0, 0, 0], ["Zr", "1b", 0.5, 0.5, 0.2842], ["Ag", "1a", 0, 0, 0.555], ["Zn", "1b", 0.5, 0.5, 0.7472]], "relaxed_in": "r²SCAN", "starting_structure": "a calculated one from the Open Quantum Materials Database"}, "ground_state": {"method": "r²SCAN", "program": "our DFT code", "energy_above_hull_meV_per_atom": 90, "magnetic_order": "none"}, "notes_on_the_results": {"notes": ["Within 1.5 eV of the Fermi level the density of states, per eV and atom and averaged over about 0.1 eV, is highest (1.30) at −0.75 eV. It stays above half of that from −1.43 to −0.48 eV. Within 1.5 eV of the Fermi level it is lowest (0.47) at −0.30 eV."]}, "run_times": {"this_property": ["Our DFT code, r²SCAN single point with density of states (4 atoms, 605 k-points, 3,969-point k-mesh for the density of states): 63 s on 4 vCPUs (Intel Xeon)."]}}